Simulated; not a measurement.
{"fragment": "Al(N(CH3)2)2(iPr-amd)", "formula": "AlC12H29N4", "abbreviations": {"iPr-amd": "N,N'-diisopropylacetamidinate, C8H17N2"}, "face": "CoAl(110)", "about": "Part of a network of reactions for the thermal atomic layer deposition of CoAl on itself. The slab was cut from the crystal at rev-vdW-DF2's lattice (a = 2.839 Å), and is 6.2 Å thick, with its lowest 50% of atoms held and Al and Co outermost. It's the face that NiAl and RhAl have lowest in rev-vdW-DF2, and its surface energy is 5% above that of CoAl's own lowest, (210), at the middle of the film's range of chemical potentials. In rev-vdW-DF2's tests of this slab with Cl, CO and an adatom, a finer k-mesh than the energies' moved an energy of adsorption by up to 0.02 eV (0.8%), a wider cell (where the site was the same) by 0.006 eV (0.3%), and more held layers by 0.04 eV (1.9%), where the percentages are of those energies' mean size. The clean slab has no moment in rev-vdW-DF2, but r²SCAN+rVV10 has a magnetic state that is 41 meV an atom lower, which isn't used.", "method": "Plane-wave PAW DFT. rev-vdW-DF2 made the structures and vibrations, from starts that learned potentials proposed, and r²SCAN+rVV10, optB88-vdW and RPBE are single points on those structures. optB88-vdW is close kin to rev-vdW-DF2, so their agreement shows little, and RPBE has no dispersion, so it binds large fragments too weakly. A star marks what is adsorbed. Each fragment is alone in its cell on a clean face, where a film that grows is crowded and rough. Energies are electronic, with no zero-point energy unless they say so. The slab is Al56Co56, with its lowest 56 atoms held, in a cell of 1.60 nm² by 27.5 Å, with a dipole correction. Its k-mesh is 2×2 shifted for structures and 2×2 shifted for energies, which are extrapolated from a Gaussian smearing of 0.2 eV. Each energy had a search for lower electronic states. rev-vdW-DF2's also tested for a magnet, and the other methods have spin only where it found one. Free molecules and solids were relaxed in rev-vdW-DF2 too, in cells and meshes of their own, and each method has one cutoff for them and the slab. Atoms count as bonded within 1.22 times the sum of their covalent radii plus 0.1 Å, and hollows of different stacking aren't told apart. Wavenumbers are with the slab held still, so by the reduced mass the stretch of a bond to one of its atoms is too low, by up to about half where that atom is much the lighter.", "search": "The learned potential PET-MAD relaxed 112 starts, which were made by docking it at random sites. It then tried 96 changes to the lowest. Another learned potential relaxed 144 more starts. DFT relaxed 5 of the proposed structures. Its state came from none of those searches' starts, but from a second search or a saddle's descent.", "known_errors": ["Against 9 binding energies of H, O and small molecules on Ru, Rh and Ir, derived from measurements, the mean absolute error was 0.33 eV (29% of the mean size) in rev-vdW-DF2, 0.49 (43%) in r²SCAN+rVV10, 0.33 (29%) in optB88-vdW and 0.29 (25%) in RPBE. In rev-vdW-DF2, all of them were too strong. RPBE's error is mostly that of NH₃ and two alkanes, which it binds too weakly or not at all. In rev-vdW-DF2, 7 differences between them of over 0.2 eV (0.61 on average) were 25% off, and 100% had the right sign. So rev-vdW-DF2 missed our pass mark (0.2 eV and 25%, with differences under 50% off and 85% right in sign). Trends between faces are barely tested. No measured case had a halogen, a precursor or a large ligand, or was on Mo or a compound.", "In all 26 whole reactions that were checked against tabulated enthalpies (of metal halides, carbonyls and RuO₄), all four methods put the way from the gaseous precursor to the film too far uphill, by a mean 1.6 to 1.9 eV a molecule (47% to 57% of the mean size). Their spread doesn't show this error, and how it's shared among the steps is unknown.", "A random 75 early fragments were searched again, about three times as hard and from another seed. In rev-vdW-DF2 that found a state over 0.1 eV lower (3% of a mean formation energy) in 6 of them, by at most 0.8 eV. The larger ones among them had had about 50 to 65 starts on PET-MAD, where later ones have 112."], "first_starts_that_became_something_else_on_PET-MAD": {"Al(N(CH3)2)(iPr-amd)* + N(CH3)2*": 7, "Al(CH3CH(CH3)NC(CH2)NCH(CH3)CH3)(N(CH3)2)2* + H*": 3, "Al(N(CH3)2)2* + iPr-amd*": 1, "Al(CH3NCH2)(N(CH3)2)(iPr-amd)* + H*": 1, "others": 1}, "adsorption_energy_eV": {"reaction": "Al(N(CH3)2)2(iPr-amd)(g) → Al(N(CH3)2)2(iPr-amd)*", "rev-vdW-DF2": -1.98, "r²SCAN+rVV10": -2.08, "optB88-vdW": -2.14, "RPBE": 0.51, "range": "2.65 eV, 158% of their mean size (0.16 eV without RPBE)", "signs": "differ, but only by RPBE's"}, "formation_energy_eV": {"reaction": "Al(solid) + 12 CH4(g) + 4 NH3(g) → Al(N(CH3)2)2(iPr-amd)* + 15.5 H2(g)", "rev-vdW-DF2": 6.79, "r²SCAN+rVV10": 8.07, "optB88-vdW": 6.19, "RPBE": 12.23, "range": "6.04 eV, 73% of their mean size (1.88 eV without RPBE)", "signs": "agree"}, "desorption": {"about": "Whole, by detailed balance with an ideal gas, assuming that every collision sticks with no barrier, on 15 sites a nm². It may react sooner. The adsorbate's atoms vibrate harmonically on a rigid slab, with imaginary modes and those under 50 cm⁻¹ raised to that, which understates the entropy of what is loosely bound.", "°C": [200, 300, 400], "rev-vdW-DF2_zero_point_change_on_adsorbing_eV": 0.07, "free_energy_of_adsorption_at_10_Pa_eV": {"rev-vdW-DF2": [-0.14, 0.23, 0.6], "r²SCAN+rVV10": [-0.24, 0.13, 0.5], "optB88-vdW": [-0.3, 0.07, 0.44]}, "log10_rate_constant_per_s": {"rev-vdW-DF2": [2.2, 5.7, 8.1], "r²SCAN+rVV10": [1.2, 4.8, 7.4], "optB88-vdW": [0.5, 4.3, 6.9], "range": [1.7, 1.4, 1.2]}, "unbound_at_this_structure_or_too_weakly_bound_for_a_rate_in": ["RPBE"]}, "in_rev-vdW-DF2": {"bonded": "Al to 2 Al and 1 Co; N to 1 Al (×2)", "bonds_to_the_slab_Å": {"Al1–Co(s)": [2.69], "Al1–Al(s)": [3.05, 3.06], "N33–Al(s)": [2.04], "N42–Al(s)": [2.04]}, "own_bonds_Å": {"Al1–C6": 2.46, "C2–C6": 1.51, "Al1–N7": 1.94, "C6–N7": 1.35, "N7–C8": 1.46, "C8–C10": 1.53, "C8–C14": 1.53, "Al1–N18": 2.12, "C6–N18": 1.32, "N18–C19": 1.47, "C19–C21": 1.54, "C19–C25": 1.54, "Al1–N33": 1.99, "C29–N33": 1.48, "N33–C34": 1.48, "Al1–N42": 1.99, "C38–N42": 1.48, "N42–C43": 1.48}, "bader_charge_e": -0.37, "bader_charges_e": {"Al1": 2.28, "C2": 0.02, "C6": 0.99, "N7": -1.35, "C8": 0.37, "C10": 0.01, "C14": 0.01, "N18": -1.27, "C19": 0.38, "C21": 0.02, "C25": 0.02, "C29": 0.28, "N33": -1.47, "C34": 0.28, "C38": 0.28, "N42": -1.46, "C43": 0.28}, "work_function_eV": {"clean": 5.01, "with_it": 3.64}, "d_band_centre_of_the_bonded_atoms_when_clean_eV": -0.72, "largest_move_of_a_slab_atom_Å": 0.35, "wavenumbers_cm-1": "38 46 49 71 87 89 92 101 119 121 140 155 159 177 181 186 194 204 215 219 221 234 235 237 243 255 257 263 266 286 297 306 313 361 364 388 413 425 435 439 460 464 496 514 580 587 682 771 798 853 872 874 892 893 915 918 920 988 1010 1014 1015 1060 1063 1065 1084 1086 1101 1110 1126 1130 1131 1132 1148 1195 1196 1205 1259 1279 1321 1334 1339 1343 1350 1362 1367 1370 1372 1396 1398 1403 1410 1413 1421 1425 1426 1430 1431 1435 1436 1439 1441 1443 1445 1446 1450 1455 1460 1463 1524 2563 2884 2886 2892 2897 2927 2928 2930 2946 2949 2950 2954 2957 2958 2968 2973 2975 2990 2993 2993 2996 3002 3009 3013 3013 3024 3027 3055 3091", "poses_and_their_eV_above_it_on_the_structures_mesh": [["Al to 2 Al and 1 Co; N to 1 Al (×2)", 0.0], ["Al to 1 Al and 2 Co; N to 1 Co (×2)", 0.1], ["Al to 1 Al and 1 Co; N to 1 Co (×2)", 0.14]], "structure_Å": "Al1 0.00 0.00 2.48; C2 1.56 1.34 5.87; H3 2.63 1.51 5.76; H4 1.39 0.70 6.75; H5 1.08 2.31 6.07; C6 0.95 0.73 4.63; N7 1.39 1.00 3.38; C8 2.56 1.80 3.04; H9 2.55 1.82 1.91; C10 3.89 1.14 3.41; H11 3.95 0.11 3.00; H12 4.06 1.08 4.49; H13 4.73 1.71 2.97; C14 2.49 3.26 3.47; H15 1.53 3.71 3.18; H16 2.62 3.40 4.56; H17 3.30 3.83 2.98; N18 -0.10 -0.07 4.60; C19 -0.84 -0.57 5.76; H20 -1.68 -1.13 5.33; C21 -0.05 -1.60 6.60; H22 0.79 -1.14 7.14; H23 0.35 -2.40 5.97; H24 -0.72 -2.05 7.36; C25 -1.46 0.51 6.66; H26 -2.02 1.25 6.05; H27 -2.17 0.05 7.36; H28 -0.71 1.05 7.25; C29 -0.75 -2.79 2.98; H30 -0.57 -3.86 2.76; H31 -0.77 -2.66 4.07; H32 -1.73 -2.53 2.56; N33 0.31 -1.96 2.37; C34 1.60 -2.33 3.00; H35 1.59 -2.09 4.08; H36 2.43 -1.79 2.52; H37 1.79 -3.41 2.87; C38 -1.63 2.31 3.01; H39 -1.43 2.22 4.09; H40 -2.57 2.87 2.86; H41 -0.82 2.89 2.55; N42 -1.74 0.97 2.38; C43 -2.89 0.28 3.00; H44 -3.83 0.81 2.76; H45 -2.78 0.23 4.09; H46 -2.98 -0.75 2.60; Al(s) -1.91 1.09 0.35; Al(s) 0.36 -2.14 0.34; Co(s) 0.38 0.29 -0.17"}, "run_times": ["a search for a fragment's poses with the learned potential PET-MAD (158 atoms): 1,939 s on 16 vCPUs (AMD EPYC).", "relaxations with a learned potential, and not DFT (158 atoms): 35 s on one shared H100.", "rev-vdW-DF2 relaxation of a slab, 6 runs (112 to 158 atoms): 90 to 844 s each on 16 vCPUs (AMD EPYC, Intel Xeon).", "rev-vdW-DF2 single point on a slab, with a search for lower electronic states, 3 runs (112 to 158 atoms): 52 to 2,549 s each on 16 vCPUs (AMD EPYC, Intel Xeon).", "r²SCAN+rVV10 single point on a slab, with a search for lower electronic states, 2 runs (112 to 158 atoms): 223 to 224 s each on 16 vCPUs (AMD EPYC).", "optB88-vdW single point on a slab, with a search for lower electronic states, 2 runs (112 to 158 atoms): 51 to 65 s each on 16 vCPUs (AMD EPYC).", "RPBE single point on a slab, with a search for lower electronic states, 2 runs (112 to 158 atoms): 48 to 182 s each on 16 vCPUs (AMD EPYC, Intel Xeon).", "rev-vdW-DF2 force constants of an adsorbate by finite differences in the DFT code, 8 runs (158 atoms): 680 to 2,735 s each on 16 vCPUs (AMD EPYC, Intel Xeon)."]}